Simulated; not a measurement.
{"conductor": "NiSi (MnP type)", "space_group": "Pnma", "boundary": "(110) twin boundary", "disorientation_deg": 67, "guest": "Al in place of Ni", "series": ["The resistance that guests add to the (110) twin boundary of NiSi (MnP type)", "The resistance that Al adds to conductors' grain boundaries"], "method": "Landauer transmission at zero bias between two semi-infinite perfect crystals, from plane-wave PAW DFT in our DFT code, in r²SCAN, PBEsol and LAK (the meta-GGA of Lebeda, Aschebrock and Kümmel), all on one structure. The junction's potential comes from a slab of 138 atoms, with about 15 Å or more of each crystal, k-points that span 38 Å or more, a Gaussian smearing of 0.1 eV and no search for lower electronic states. Each crystal's potential comes from a bulk run of its own. The plane waves fade out smoothly around 480 eV in r²SCAN, 360 eV in PBEsol and 570 eV in LAK. The conductance per area, G, is averaged over the electrons' energies at 300 K, with the atoms at rest, and is summed over 1,023 inequivalent k-points in r²SCAN, which the program refined. With G₁ and G₂ the perfect crystals' ballistic conductances, the specific resistance is 1/G − (1/G₁ + 1/G₂)/2, a formula that takes the arriving electrons' directions to be randomised. 1 fΩ m² is 10⁻¹⁵ Ω m². Those sizes and methods are of the cell with 2.94 guests per nm². The clean boundary has the same cutoffs, in its own repeat.", "structure_found_by": "The clean boundary is flat, ordered and at 0 K. 999 trials on interatomic potentials, ranked by the learned potential PET-MAD, proposed its forms, at the crystal's own composition. r²SCAN relaxed the best in a periodic bicrystal, whose boundaries are about 13 Å apart, and this is the lowest that ended soundly, or the simplest that ties with it. It was then set between two perfect crystals at r²SCAN's lattice, which were held at the offset of that bicrystal's grains, and r²SCAN relaxed the 18 Å between them again, in a slab with about 7 Å or more of each. At 1.47 guests per nm², a learned potential proposed the guest's sites, r²SCAN relaxed 5 of them, and the lowest sound one was taken. Each denser cell starts from that site in a smaller repeat, with no new search, so it needn't be the lowest form at its coverage, and whether it would form wasn't calculated. Every cell was relaxed as a bicrystal with guests at one of its two boundaries, whose grains could part and slide, and then between perfect crystals as the clean one was. The guests are an ordered array, and not a random one. The dilute guest had no moment over 0.1 μB, so no cell has spin.", "tests": "On 15 ordered grain boundaries in 11 conductors, 25 Å of each crystal in the slab changed the resistance by at most 0.5%. Relaxing a region about 10 Å thicker around each of those boundaries changed its resistance by at most 2%. As a second code, SIESTA with TBtrans repeated 200 of our smaller ordered boundaries in PBEsol, on the same structures and by the same formula. Of those, 95 had a guest, and 183 were drawn at random. It gave no result on 2 more. Our DFT code's whole resistance differed from SIESTA's by a median 1.3%, and by at most 20%. In seven null tests, in which the guest was the host's own atom in a shaken supercell, the resistance came within 1.5% of the clean boundary's, and our margin for a real change is twice that. Without the refined run, what the guests add in the main method moved by a median 0.2% of the clean boundary's resistance, and by at most 3%, in 51 cells of 19 cases. A null test at copper's coherent twin was then 3.6% off, so without that run the margin is 7% at a boundary that reflects under a tenth.", "lab_check": "We found no usable measurement of what a known amount of an impurity adds to a boundary's resistance. On elemental metals' clean boundaries this method missed its lab check, as in earlier studies, since real polycrystals resisted up to several times as much.", "the_dilute_site": {"about": "In r²SCAN, PBEsol and RPBE, on r²SCAN's structures, scaled to each method's lattice, at a fixed length and at 0 K. A negative energy favours the boundary over the guest's lowest such site in the bulk. In 20 tests, twice the area moved such an energy by about 0.04 eV on average (3 to 6% of the mean size), and by 0.2 eV at most. The lab check above isn't of these energies.", "sort": "in place of Ni", "distance_from_the_boundary's_plane_A": 1.3, "segregation_energy_eV": {"r²SCAN": -0.66, "PBEsol": -0.64, "RPBE": -0.58}}, "by_coverage": [{"guests_per_nm2": 1.47, "guests'_spacing_along_their_rows_and_between_those_A": [8.3, 8.2], "doubts": ["Some of these results are doubtful; see the notes after them."], "results": {"r²SCAN": {"specific_resistance_fOhm_m2": 1.2, "conductance_per_fOhm_m2": 0.3509, "perfect_crystal's_ballistic_conductance_per_fOhm_m2": 0.606, "percent_of_channels_reflected": 42.1, "program's_estimate_of_the_k_sum's_error_in_the_conductance_percent": 0.8}, "PBEsol": {"specific_resistance_fOhm_m2": 1.15, "conductance_per_fOhm_m2": 0.3605, "perfect_crystal's_ballistic_conductance_per_fOhm_m2": 0.617, "percent_of_channels_reflected": 41.6, "program's_estimate_of_the_k_sum's_error_in_the_conductance_percent": 0.7}, "LAK": {"specific_resistance_fOhm_m2": 1.23, "conductance_per_fOhm_m2": 0.3453, "perfect_crystal's_ballistic_conductance_per_fOhm_m2": 0.599, "percent_of_channels_reflected": 42.4, "program's_estimate_of_the_k_sum's_error_in_the_conductance_percent": 0.8}}, "clean_boundary's_specific_resistance_fOhm_m2": {"r²SCAN": 1.17, "PBEsol": 1.15, "LAK": 1.19}, "added_resistance_fOhm_m2": {"r²SCAN": 0.03, "PBEsol": 0.01, "LAK": 0.04}, "added_as_percent_of_the_clean": {"r²SCAN": 2, "PBEsol": 0, "LAK": 3}, "agreement": "The change is within our margin of 3% in some of the methods.", "in_r²SCAN": {"guest's_neighbours_within_1.25_times_its_shortest_bonds_A": {"Si": [2.47, 2.47, 2.48, 2.57, 2.61, 2.89], "Ni": [2.56, 2.59, 2.63, 2.65, 2.68]}, "widening_over_the_clean_boundary_A": 0.07, "grains'_slide_from_the_start_A": 0.16, "largest_change_in_a_distance_under_3.5_A_from_the_start_A": 0.07, "guest's_Bader_charge_e": 2.07}, "notes_on_the_results": {"doubts": ["In r²SCAN and PBEsol and LAK this cell or the clean one lacks the second, refined self-consistent run, so their difference is less sure."]}}, {"guests_per_nm2": 2.94, "guests'_spacing_along_their_rows_and_between_those_A": [5.6, 6.1], "doubts": ["Some of these results are doubtful; see the notes after them."], "results": {"r²SCAN": {"specific_resistance_fOhm_m2": 1.28, "conductance_per_fOhm_m2": 0.3405, "perfect_crystal's_ballistic_conductance_per_fOhm_m2": 0.605, "percent_of_channels_reflected": 43.7, "program's_estimate_of_the_k_sum's_error_in_the_conductance_percent": 0.7}, "PBEsol": {"specific_resistance_fOhm_m2": 1.23, "conductance_per_fOhm_m2": 0.3508, "perfect_crystal's_ballistic_conductance_per_fOhm_m2": 0.616, "percent_of_channels_reflected": 43.1, "program's_estimate_of_the_k_sum's_error_in_the_conductance_percent": 0.7}, "LAK": {"specific_resistance_fOhm_m2": 1.31, "conductance_per_fOhm_m2": 0.3355, "perfect_crystal's_ballistic_conductance_per_fOhm_m2": 0.6, "percent_of_channels_reflected": 44.0, "program's_estimate_of_the_k_sum's_error_in_the_conductance_percent": 0.7}}, "clean_boundary's_specific_resistance_fOhm_m2": {"r²SCAN": 1.17, "PBEsol": 1.15, "LAK": 1.19}, "added_resistance_fOhm_m2": {"r²SCAN": 0.11, "PBEsol": 0.08, "LAK": 0.13}, "added_as_percent_of_the_clean": {"r²SCAN": 10, "PBEsol": 7, "LAK": 11}, "agreement": "All 3 methods with a value have it raise the resistance, by 7% to 11%.", "in_r²SCAN": {"guest's_neighbours_within_1.25_times_its_shortest_bonds_A": {"Si": [2.48, 2.48, 2.5, 2.59, 2.63, 2.97], "Ni": [2.51, 2.61, 2.62, 2.69, 2.71]}, "widening_over_the_clean_boundary_A": 0.15, "grains'_slide_from_the_start_A": 0.41, "largest_change_in_a_distance_under_3.5_A_from_the_start_A": 0.34, "guest's_Bader_charge_e": 2.06}, "notes_on_the_results": {"doubts": ["From its start at the searched site the grains slid by 0.4 Å, and neighbours' distances changed by up to 0.3 Å. So the boundary has changed its form, and the added resistance includes that.", "In r²SCAN and PBEsol and LAK this cell or the clean one lacks the second, refined self-consistent run, so their difference is less sure."]}}], "the_boundary": {"about": "In r²SCAN, for the clean boundary in the periodic bicrystal. A bond joins unlike atoms within 2.94 Å. An atom is disturbed if its neighbours lie, as a root mean square, over a tenth of the shortest bond from their places in either grain.", "lattice_constants_A": [5.111, 3.345, 5.569], "energy_J_m2": 0.647, "excess_volume_A3_per_A2": -0.05, "repeat's_area_A2": 34.0, "the_boundary's_plane_is": "a glide plane", "disturbed_atoms_per_nm2": 35.3, "net_bonds_missing_per_nm2": 0.0, "shortest_distances_A": {"bicrystal": {"Ni–Ni": 2.6, "Ni–Si": 2.25, "Si–Si": 2.5}, "bulk": {"Ni–Ni": 2.64, "Ni–Si": 2.26, "Si–Si": 2.65}}}, "structure_at_2.94_guests_per_nm2": {"guest's_place_among_the_atoms_between_counted_from_0": 22, "repeat_in_the_plane_A": [[5.5689, 0.0, 0.0], [0.0, 6.1081, 0.0]], "lower_crystal": {"fills_the_heights_below_A": 3.451, "vectors_A": [[5.5689, 0.0, 0.0], [0.0, 6.1081, 0.0], [0.0, -1.8314, 2.7987]], "atoms_A": [["Ni", 8.012, 5.091, 5.572], ["Ni", 5.228, 6.248, 8.327], ["Ni", 5.908, 8.387, 9.727], ["Ni", 8.693, 7.23, 6.971], ["Si", 4.64, 5.823, 6.051], ["Si", 7.425, 5.516, 7.849], ["Si", 9.281, 7.655, 9.248], ["Si", 6.496, 7.962, 7.45]]}, "atoms_between_A": [["Si", 3.714, 5.217, 3.652], ["Ni", 0.341, 5.94, 4.138], ["Ni", 3.127, 2.959, 4.169], ["Si", 0.937, 3.691, 4.641], ["Si", 1.859, 1.246, 5.054], ["Ni", 5.229, 1.98, 5.516], ["Ni", 2.444, 5.105, 5.576], ["Si", 4.645, 5.839, 6.063], ["Si", 3.709, 3.378, 6.425], ["Ni", 0.349, 4.12, 6.907], ["Ni", 3.122, 1.12, 6.989], ["Si", 0.902, 1.84, 7.448], ["Si", 1.849, 5.528, 7.876], ["Ni", 2.424, 3.258, 8.34], ["Ni", 5.237, 0.128, 8.376], ["Si", 4.589, 3.999, 8.755], ["Si", 3.695, 1.563, 9.269], ["Ni", 0.303, 2.358, 9.743], ["Ni", 3.18, 5.434, 9.805], ["Si", 0.976, 0.048, 10.283], ["Si", 1.984, 3.668, 10.574], ["Ni", 2.395, 1.457, 11.239], ["Al", 5.161, 4.339, 11.297], ["Si", 4.593, 1.947, 11.654], ["Si", 3.464, 5.841, 12.303], ["Ni", 3.055, 3.488, 12.578], ["Ni", 0.166, 0.259, 12.649], ["Si", 0.944, 2.464, 13.163], ["Si", 1.62, 4.871, 13.657], ["Ni", 5.073, 4.148, 13.975], ["Ni", 2.315, 0.922, 14.007], ["Si", 4.489, 0.296, 14.606], ["Si", 3.561, 2.693, 14.869], ["Ni", 0.237, 1.969, 15.411], ["Ni", 2.989, 4.945, 15.538], ["Si", 0.778, 4.202, 15.942], ["Si", 1.721, 0.56, 16.328], ["Ni", 5.098, 5.925, 16.833], ["Ni", 2.326, 2.801, 16.861], ["Si", 4.507, 2.083, 17.312], ["Si", 3.589, 4.505, 17.767], ["Ni", 0.216, 3.786, 18.209], ["Ni", 2.998, 0.664, 18.243], ["Si", 0.803, 6.044, 18.748], ["Si", 1.735, 2.379, 19.134], ["Ni", 5.102, 1.65, 19.603], ["Ni", 2.316, 4.642, 19.668], ["Si", 4.519, 3.902, 20.142], ["Si", 3.592, 0.244, 20.532], ["Ni", 0.217, 5.619, 21.02], ["Ni", 3.001, 2.49, 21.055], ["Si", 0.804, 1.767, 21.529]], "upper_crystal": {"fills_the_heights_above_A": 21.734, "vectors_A": [[-5.5689, 0.0, 0.0], [0.0, -6.1081, 0.0], [0.0, 1.8314, 2.7987]], "atoms_A": [["Ni", -2.571, 0.66, 18.257], ["Ni", 0.214, -0.497, 21.013], ["Ni", -0.467, -2.635, 22.412], ["Ni", -3.251, -1.478, 19.656], ["Si", 0.801, -0.072, 18.736], ["Si", -1.983, 0.235, 20.534], ["Si", -3.839, -1.903, 21.933], ["Si", -1.055, -2.21, 20.135]]}}, "run_times": ["r²SCAN relaxation between two leads, in our DFT code (92 atoms): 12 s on one H200.", "r²SCAN relaxation of a bicrystal and its third vector, in our DFT code (144 atoms): 268 s on 32 vCPUs (Intel Xeon).", "r²SCAN relaxation of a bicrystal and its third vector, in our DFT code (144 atoms): 18 s on one H200.", "r²SCAN relaxation between two leads, in our DFT code, 2 runs (92 to 184 atoms): 67 to 194 s each on 32 vCPUs (AMD EPYC).", "r²SCAN transmission in our DFT code (276 atoms): 320 s on one H100.", "PBEsol transmission in our DFT code (276 atoms): 270 s on one H100.", "LAK transmission in our DFT code (276 atoms): 962 s on one H100.", "r²SCAN transmission in our DFT code, 2 runs (138 atoms): 1,313 to 3,709 s each on 32 vCPUs (AMD EPYC, Intel Xeon).", "PBEsol transmission in our DFT code, 2 runs (138 atoms): 1,944 to 2,809 s each on 32 vCPUs (Intel Xeon).", "LAK transmission in our DFT code, 2 runs (138 atoms): 4,557 to 4,634 s each on 32 vCPUs (Intel Xeon).", "r²SCAN relaxation of a bicrystal and its third vector, in our DFT code, 2 runs (72 atoms): 42 to 107 s each on 16 vCPUs (AMD EPYC)."]}